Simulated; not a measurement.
{"formula": "VRh2Pt3", "space_group": "Fddd", "property": "Bader charges", "method": {"name": "r²SCAN, with Bader's analysis of the density", "program": "our DFT code", "known_error": "In our tests on over 100 crystals, our DFT code's and VASP's mean charges of an element differed by 0.01 e in the median, and by about 0.3 e at most, in perchlorates, where our DFT code's match a calculation with all the electrons."}, "notes": ["Sites are numbered by element in the order of the structure's list, and are given only where an element's atoms differ by 0.05 e or more.", "A Bader charge is not an oxidation state: in a salt it's usually smaller, and in an alloy it also counts how the atoms share the space.", "Our own script averages the atoms' charges, and gives any maximum of the density on a bond between two like atoms of a non-metal or metalloid to those atoms.", "Electrons between the atoms, as in an electride, count as an atom's unless the density has a maximum there.", "The values leave out spin–orbit coupling.", "The remaining notes are on the crystal's structure and ground state.", "r²SCAN can give a metal moments that are too large, or that the real one lacks, and can choose the wrong order."], "values": {"mean_charges_e": {"V": 1.38, "Rh": 0.0, "Pt": -0.46}, "charges_of_unlike_sites_e": {"Pt1": -0.37, "Pt2": -0.5}, "mean_basin_volumes_Å3": {"V": 9.2, "Rh": 14.0, "Pt": 16.4}}, "structure": {"origin_choice": 2, "cell": {"a": 5.454, "b": 7.705, "c": 16.437}, "sites": [["V", "8a", 0.125, 0.125, 0.125], ["Rh", "16g", 0.125, 0.125, 0.4587], ["Pt", "8b", 0.125, 0.125, 0.625], ["Pt", "16g", 0.125, 0.125, 0.2934]], "relaxed_in": "r²SCAN", "starting_structure": "a calculated one from the Alexandria database"}, "ground_state": {"method": "r²SCAN", "program": "our DFT code", "energy_above_hull_meV_per_atom": 55, "magnetic_order": "ferromagnetic"}, "run_times": {"this_property": ["Our DFT code, r²SCAN single point with Bader charges (12 atoms, 504 k-points, spin-polarised): 46 s on 16 vCPUs (AMD EPYC)."]}}